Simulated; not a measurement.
{"formula": "Rb2S", "space_group": "Fm-3m", "property": "relaxed structure and ground state", "method": {"name": "r²SCAN+rVV10", "program": "dft", "in_general": "The crystal is relaxed with density functional theory in a plane-wave PAW code, using r²SCAN+rVV10, with spin. That is r²SCAN, a meta-GGA functional, with the nonlocal rVV10 term for dispersion forces. DFT starts from a learned potential's guess (PET-MAD or PET-OMat) where that lies near the starting structure, and from the starting structure too where the guess goes far. A few collinear magnetic orders are tried wherever a moment survives, and the relaxation keeps the starting symmetry unless such an order lowers it. All this is at 0 K, for perfectly ordered crystals, without zero-point energy, spin–orbit coupling or a Hubbard U."}, "structure": {"cell": {"a": 7.707}, "sites": [["Rb", "8c", 0.25, 0.25, 0.25], ["S", "4a", 0, 0, 0]], "relaxed_in": "r²SCAN+rVV10", "starting_structure": "a measured one from the Crystallography Open Database", "before_relaxation": {"space_group": "Fm-3m", "cell": {"a": 7.65}, "sites": [["Rb", "8c", 0.25, 0.25, 0.25], ["S", "4a", 0, 0, 0]]}}, "values": {"volume_Å3_per_atom": 38.15, "density_g_per_cm3": 2.95, "formation_energy_eV_per_atom": -1.228, "cohesive_energy_eV_per_atom": 2.81, "band_gap_eV": 2.28, "least_direct_gap_eV": 2.69, "magnetic_order": "none"}, "measured": ["Measured at an unlisted temperature: a = 7.650 Å (Wyckoff, Crystal Structures, volume 1, 1963; COD 9009068). The relaxed volume is 2.2% larger."], "notes_on_the_results": {"notes": ["Relaxed Rb₂S: space group Fm-3m, 3 atoms in the primitive cell, 38.15 Å³ per atom, 2.95 g/cm³", "Neighbours: Rb has 4 S at 3.34 Å [RbS₄ tetrahedron]. S has 8 Rb at 3.34 Å [SRb₈ cube]. The shortest Rb–Rb distance is 3.85 Å.", "Formation energy: −1.228 eV per atom, from bcc Rb (space group Im-3m) and orthorhombic S₈ (space group Fddd).", "Cohesive energy: 2.81 eV per atom, from free atoms. The elements' own are Rb 0.83, S 3.08. The calculated values leave out spin–orbit coupling.", "Magnetism: no moments survive from a start with parallel spins.", "Band gap (r²SCAN+rVV10): 2.28 eV, indirect, from X to Γ. The least direct gap is 2.69 eV, at Γ."]}, "run_times": {"this_calculation": ["r²SCAN+rVV10 single point (3 atoms, 5×5×5 k-mesh, spin-polarised): 5 s on 4 vCPUs (AMD EPYC).", "r²SCAN+rVV10 relaxation, 2 runs (3 atoms): 4 s (7×7×7 k-mesh, 2 steps) and 6 s (5×5×5 k-mesh, 4 steps) on 4 vCPUs (AMD EPYC).", "r²SCAN+rVV10 single point with band energies, 2 runs (3 atoms, 5×5×5 k-mesh): 3 s (bands at 6 k-points) and 4 s (bands at 33 k-points) on 4 vCPUs (AMD EPYC).", "Together these used 88 vCPU-seconds."]}}